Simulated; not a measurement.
{"formula": "SrDy2Al2O7", "space_group": "I4/mmm", "property": "refractive index and optical absorption", "method": {"name": "r²SCAN by independent particles, moved to HSE06's gap, without excitons, local fields, phonons or spin–orbit coupling", "program": "our DFT code"}, "notes": ["The 4f electrons of Dy are held in the core, so every transition from or to them is missing, and the real crystal can absorb light below these onsets.", "Coordinates of k are in the reciprocal axes of the conventional cell.", "The remaining notes are on the crystal's structure and ground state.", "Dy is calculated as trivalent, with its 4f electrons held in the core, so their moment and levels are left out. Its PAW file is pslibrary's, regenerated with an added f projector that was set by agreement with VASP.", "The gap in r²SCAN is usually too narrow, but the 4f levels that are left out, above all Pr's and Tb's, can really lie inside a wide gap, and make the real one narrower still."], "structure": {"cell": {"a": 3.689, "c": 19.473}, "sites": [["Sr", "2a", 0, 0, 0], ["Dy", "4e", 0, 0, 0.1816], ["Al", "4e", 0, 0, 0.4036], ["O", "2b", 0, 0, 0.5], ["O", "4e", 0, 0, 0.2952], ["O", "8g", 0, 0.5, 0.1059]], "relaxed_in": "r²SCAN", "starting_structure": "a calculated one from the Open Quantum Materials Database"}, "values": {"refractive_index_at_long_wavelengths": 1.9, "electronic_permittivity": 3.63, "refractive_index_at_589_nm": 1.93, "refractive_index_at_589_nm_by_polarisation": {"across c": 1.92, "along c": 1.94}, "birefringence_at_long_wavelengths": 0.026, "birefringence_at_589_nm": 0.025, "abbe_number": 56, "onset_of_direct_absorption_at_1_per_μm_eV": 6.67, "onset_above_band_gap_eV": 1.15, "onset_of_direct_absorption_at_10_per_μm_eV": 7.11, "direct_absorption_at_589_nm_per_μm": 0, "efficiency_of_an_ideal_solar_cell_0.5_μm_thick_by_direct_absorption_percent": 0.0}, "ground_state": {"method": "r²SCAN", "program": "our DFT code", "energy_above_hull_meV_per_atom": 0, "magnetic_order_without_4f_moments": "none"}, "notes_on_the_results": {"notes": ["Every transition is moved up by 1.02 eV, which makes the least direct gap 5.96 eV, as in HSE06. The band gap in HSE06 is 5.52 eV, and without phonons nothing is absorbed between the two.", "The transition across r²SCAN's least direct gap, at the zone-boundary point k = (0, 0, 1), is weak: its Kane energy 2|p|²/m is 0.32 eV, as a mean over polarisations (0.47 across c and 0.00 along c). That is summed over the 2 transitions within about 0.03 eV of the lowest. The first transition at that point whose mean Kane energy is 1 eV or more lies 1.17 eV higher.", "Direct absorption that is under 1 per μm, but can still matter in a thick piece, begins at the least direct gap of 5.96 eV.", "Some polarisation reaches 1 per μm at 6.65 eV, and at 6.75 eV all of them do, a spread of 0.10 eV. By axis, it is first reached at 6.65 eV across c and 6.75 eV along c.", "Up to 13 eV, the mean ε₂, smoothed, has a peak of 6.4 at 10.2 eV.", "The onsets share the error of HSE06's gap. In our tests on crystals other than halides to which it gave 4 to 6 eV, HSE06 missed 14 measured band gaps by 0.4 eV on average, nearly always too narrow, and 28 edges of absorption by as much, either way."], "on_the_method": {"known_error": "We have no test with 4f electrons held in the core, and in our tests on 54 other crystals with direct gaps over 1.2 eV, it missed the refractive index measured below the gap by 3% on average."}}, "run_times": {"this_property": ["Our DFT code, HSE06 single point with band energies (12 atoms, 49 k-points, bands at 4 k-points): 47 s on 16 vCPUs (AMD EPYC).", "Our DFT code, r²SCAN single point with independent-particle optics, 2 runs (12 atoms, 128 k-points): 11 s (1 k-point for the optics, 37 empty bands) and 1.8 min (47 empty bands) on 4 vCPUs (AMD EPYC).", "Together these used 20 vCPU-minutes."]}}